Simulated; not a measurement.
{"formula": "Rb2U3SnS8", "space_group": "R3m", "property": "effective masses", "method": {"name": "r²SCAN+rVV10 without spin–orbit coupling or phonons, as the bare bands' conductivity masses, averaged over each edge's carriers at 300 K", "program": "The DFT code and BoltzTraP2 26.3.1"}, "notes": ["A carrier's mass is the harmonic mean over directions.", "The distance to the next band is the least at one k-point, among the states within 0.1 eV of the edge.", "A density-of-states mass is that of one band with both spins which would hold as many carriers.", "The moments are held in their order, which a real crystal may have lost at 300 K. Another order, even of nearly the same energy, can halve or double a heavy mass.", "Values are capped at 50 mₑ. A heavier mass is only rough, and the interpolation's noise can make it far too light.", "In reality an actinide's 5f bands are much changed by spin–orbit coupling and by correlation, which are left out, so the figures for any edge that is made of them are only a rough guide.", "Coordinates of k are in the reciprocal axes of the conventional cell.", "The remaining notes are on the crystal's structure and ground state.", "A partly filled 5f shell has several states in r²SCAN, and a calculation can end in one that is up to 0.1 eV per atom above the lowest, with another gap and another ranking of the magnetic orders.", "The ground state's moments on uranium are the spins alone, without the orbital moments that spin–orbit coupling brings. The real moments on uranium, and their order, may be quite different, or they may vanish.", "r²SCAN puts the filled 5f levels of uranium too high and the empty ones too low, so the real gap may be much wider than r²SCAN's.", "The ground state's two gaps alone don't show whether spin–orbit coupling has inverted the bands.", "r²SCAN+rVV10 can choose the wrong magnetic order, or give one to a crystal that really has none."], "caution": "Some of these results are doubtful; see the notes after them.", "structure": {"cell": {"a": 8.094, "c": 23.879}, "sites": [["Rb", "3a", 0, 0, 0], ["Rb", "3a", 0, 0, 0.3605], ["U", "9b", 0.1645, 0.8355, 0.1959], ["Sn", "3a", 0, 0, 0.7542], ["S", "3a", 0, 0, 0.1349], ["S", "3a", 0, 0, 0.5855], ["S", "9b", 0.1637, 0.8363, 0.4662], ["S", "9b", 0.181, 0.819, 0.9212]], "relaxed_in": "r²SCAN+rVV10", "starting_structure": "a calculated one from the Alexandria database"}, "values": {"electron_mass_mₑ": 3.3, "electron_masses_by_direction_mₑ": {"in the ab plane": 2.2, "along c": "over 50"}, "electron_density_of_states_mass_mₑ": 5.4, "effective_density_of_conduction_states_at_300_K_per_cm3": 3.1e+20, "conduction_bottom_at": "near k = (0.33, 0.33, 0.05)", "distance_to_the_next_conduction_band_of_its_spin_eV": 0.04, "distance_to_the_conduction_bottom_of_the_other_spin_eV": 0.67, "hole_mass_mₑ": 11, "hole_masses_by_direction_mₑ": {"in the ab plane": 7.6, "along c": "over 50"}, "hole_density_of_states_mass_mₑ": 7.7, "effective_density_of_valence_states_at_300_K_per_cm3": 5.4e+20, "valence_top_at": "near k = (0.33, 0.33, 0.05)", "distance_to_the_next_valence_band_of_its_spin_eV": 0.0, "distance_to_the_valence_top_of_the_other_spin_eV": 1.24}, "ground_state": {"method": "r²SCAN+rVV10", "program": "dft", "energy_above_hull_meV_per_atom": 83, "magnetic_order": "ferromagnetic", "kind_of_order_is_decided_in_this_method": false}, "notes_on_the_results": {"notes": ["Electrons, whose edge lies at a point near k = (0.33, 0.33, 0.05): 2.23 mₑ in the ab plane and 1400 along c, with a harmonic mean of 3.35. Their density-of-states mass, that of one band with both spins which would hold as many carriers as all their valleys do, is 5.39 mₑ. At the edge's own wavevector, the next band of its spin lies 0.20 eV higher. Among the states within 0.1 eV of the edge, that vertical distance falls to about 0.04 eV. The other spin's edge lies about 0.67 eV higher.", "Holes, whose edge lies at a point near k = (0.33, 0.33, 0.05): 7.63 mₑ in the ab plane and 34000 along c, with a harmonic mean of 11.4. Their density-of-states mass, that of one band with both spins which would hold as many carriers as all their valleys do, is 7.72 mₑ. At the edge's own wavevector, the next band of its spin lies 0.25 eV lower. Among the states within 0.1 eV of the edge, that vertical distance falls to zero. The other spin's edge lies about 1.24 eV lower.", "HSE06 puts the conduction bottom at zone-boundary point k = (0, 0, 1.5), so the electrons' masses may differ from these.", "HSE06 puts the valence top at Γ, so the holes' masses may differ from these.", "The gap of these bands, 0.39 eV, is well under HSE06's, 2.15, so their edges may be other states than the real ones, or have other shapes.", "The remaining notes are on the crystal's structure and ground state.", "The magnetic order is undecided, since the lowest states are too close to rank with confidence."], "on_the_method": {"known_error": "We have no test on magnets or on bands as narrow as its electrons' and holes', whose masses depend strongly on the functional, and whose real carriers often hop as small polarons."}}, "run_times": {"this_property": ["r²SCAN+rVV10 single point with band energies, 6 runs (14 atoms, 98 k-points, spin-polarised): from 28 s (bands at 2 k-points) to 2.8 min (bands at 320 k-points) on 16 vCPUs, summing to 7.3 min.", "BoltzTraP2, band interpolation and Boltzmann transport (14 atoms, 9 bands, 260 irreducible k-points): 5 s on 4 vCPUs (AMD EPYC).", "Together these used 2.0 vCPU-hours."]}}